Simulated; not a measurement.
{"film": "amorphous In–Zn oxide (In:Zn = 2:1)", "defect": "one added H", "method": "Plane-wave PAW DFT in VASP 6.6.1, with the potentials In_d, Ga_d_GW, Zn, O and H, at 450 eV, in a periodic amorphous cell of about 72 metal atoms, made self-consistent at the one k-point (¼, ¼, ¼). Each run begins with a rough one in PBEsol, which in a charged cell gives a BRMIX warning, as it starts from neutral atoms. Every run is a single point at a structure that r²SCAN relaxed in our DFT code, in a cell that a learned potential had quenched. A defect's structure is a minimum from a search about one site. It needn't be the lowest there, nor its charge the stable one. The cell has one defect for about 100 O, and a uniform background cancels any charge. Its O are matched to the perfect film's by the least movement, which also names any vacant site, and a distance from the defect is from the nearest of that site and its H. r²SCAN and LAK are meta-GGAs, and HSE06 is a screened hybrid. A quadrupole coupling, as NMR sees it, is C_Q = eQV_zz/h, where V_zz is the largest principal value in size of the electric field gradient at the nucleus, with the atoms at rest and no spin. η is that tensor's asymmetry, from 0 to 1, and near 1 the sign of C_Q means little. Q is 2.85783 for ²H, −25.58 for ¹⁷O, 772 for ¹¹⁵In, 107 for ⁷¹Ga and 122 for ⁶⁷Zn, in mb (Pyykkö, Mol. Phys. 116, 1328, 2018), the last good to 8%. The cores are frozen, so their polarisation is left out. The atoms described are any H, any hydroxyl's O, the nearest metal to any H on metal and, where electrons are trapped, the nearby metal or pair of metals whose spheres gain most s electrons in r²SCAN. Beside an H, those must also match the metals that hold the electrons in our DFT code. If that leaves no O or no metal, the most changed one is added, which is that within 4 Å whose 1s level the defect moves most, up or down. In, Ga and Zn count as bonded to O within 2.65, 2.35 and 2.5 Å, and to H within 2.45, 2.2 and 2.25, and H to O within 1.3.", "film's_making": "The film is modelled by 8 cubic, periodic and stoichiometric cells of 168 atoms, with no surface and no hydrogen of their own. A learned potential cooled each from a melt, at 30 K/ps from 1,900 to 700 K, at no pressure. Most compositions were cooled more slowly, but those like this one then tend to crystallise. r²SCAN relaxed the cells to zero pressure, though a cube keeps a shear stress of about 1 GPa, and aged them: it put a vacancy (neutral, and +2) or a proton at each O, or a hydride beside each metal atom, relaxed, undid that and relaxed again, and kept any form that was over 0.04 eV lower with no O–O or metal–metal bond. A wider search can still find lower ones. A sputtered or ALD film isn't made so, and its structure may differ.", "known_errors": "Against PySCF's r²SCAN with all electrons in 11 small molecules, the gradients at In, Ga and Zn were on average 10 to 12% too small with the usual potentials, and 2 to 4% with semicore ones, which free the next s and p shells. With either they were about 4% too small at O, and 3% too large at H. In four cells of amorphous InGaZnO₄, semicore potentials raised In's by 10%, Ga's by 9% and Zn's by 4%. No value here is corrected for that. In five defects' cells with the usual potentials, a cutoff of 600 eV or four k-points moved an element's in r²SCAN by under 1% on average. No larger cell was tried, and no second code has repeated a film.", "lab_check": "Against seven measured couplings of Zn, Ga and O in crystalline oxides and hydroxides, r²SCAN's median miss was 20%, which misses our bar of 15%, LAK's 20% and HSE06's 18%. r²SCAN's were 20 to 26% too small at three Ga, 43% at the one Zn, and up to 17% too large at three O. With semicore potentials, which we tried afterwards, its median miss was 18%. We found none at In or H, or in a film.", "series": "Quadrupole couplings: added H atoms in amorphous In–Zn oxide (In:Zn = 2:1)", "cell": {"name": "cell 8, site 97", "atoms_with_no_defect": "In48 Zn24 O96", "side_Å": 13.08, "film's_density_g/cm³": 6.48}, "charge": "+1", "hydrogen_is": "a hydroxyl", "atoms_within_4_Å_of_the_defect_or_described_below,_by_their_numbers_in_this_cell,_xyz_in_Å": "H 168: 0.00 0.00 0.00; O 97: 0.79 -0.03 0.59; O 103: -1.44 -0.07 -1.14; In 25: 0.54 1.50 2.10; In 32: 2.48 -0.66 -0.63; O 160: -1.44 1.74 1.46; In 29: 0.43 -1.94 1.89; Zn 70: -0.23 -0.29 -2.73; O 165: -1.61 -1.76 1.40; O 164: 1.36 -1.20 -2.24; Zn 66: -1.87 -2.15 -0.47; In 17: -2.28 1.92 -0.53; O 92: 1.55 -2.67 0.15; Zn 65: -2.42 -0.01 2.04; O 111: 0.41 -0.45 3.40; O 121: 1.38 3.12 0.93; O 101: 2.99 1.12 -1.71; O 156: -1.06 3.28 -1.57; Zn 49: 2.63 2.71 -0.63; In 47: 0.97 -3.24 -1.95; O 166: -1.02 -3.56 -1.42; In 37: -3.07 -0.52 -2.47", "about_this_form": ["A wider search in r²SCAN has since found a lower form at this site and charge."], "nuclei": [{"nucleus": "²H of atom 168", "is": "a hydroxyl's H", "neighbours_(and_how_many_O_each_metal_has)": "nearest O at 0.990 and 1.83 Å; its O has In at 2.16 Å (6 O), In at 2.17 Å (5 O), In at 2.33 Å (5 O)", "C_Q_MHz": {"r²SCAN": 0.222, "LAK": 0.221, "HSE06": 0.223}, "η": {"r²SCAN": 0.03, "LAK": 0.04, "HSE06": 0.03}}, {"nucleus": "¹⁷O of atom 97", "is": "a hydroxyl's O", "neighbours_(and_how_many_O_each_metal_has)": "In at 2.16 Å (6 O), In at 2.17 Å (5 O), In at 2.33 Å (5 O); H at 0.990 Å", "from_the_defect_Å": 0.99, "in_the_perfect_film": "In at 2.04 Å (6 O), In at 2.05 Å (5 O), In at 2.11 Å (5 O)", "moved_from_there_Å": 0.36, "in_the_perfect_film_in_r²SCAN": {"C_Q_MHz": 4.49, "η": 0.37}, "C_Q_MHz": {"r²SCAN": -5.28, "LAK": -5.59, "HSE06": -5.22}, "η": {"r²SCAN": 0.38, "LAK": 0.31, "HSE06": 0.43}}, {"nucleus": "¹¹⁵In of atom 29", "is": "the most changed metal within 4 Å", "neighbours": "O at 2.05, 2.11, 2.12, 2.20 and 2.33 Å; nearest metal Zn at 3.03 Å", "from_the_defect_Å": 2.74, "in_the_perfect_film": "O at 2.08, 2.11, 2.13, 2.14 and 2.23 Å; nearest metal Zn at 3.14 Å", "moved_from_there_Å": 0.22, "in_the_perfect_film_in_r²SCAN": {"C_Q_MHz": -153, "η": 0.74}, "C_Q_MHz": {"r²SCAN": 284, "LAK": 283, "HSE06": 298}, "η": {"r²SCAN": 0.71, "LAK": 0.7, "HSE06": 0.72}}], "other_atoms_within_4_Å": {"columns": "the atom (and its neighbours), its distance from the defect in Å, C_Q in MHz in the perfect film in r²SCAN, the same here in r²SCAN, LAK and HSE06, and η here in r²SCAN", "rows": ["O 103 (In2Zn2) 1.83 -2.30 -1.74 -1.65 -1.85 0.42", "In 25 (6 O) 2.64 143 -112 -112 -118 0.96", "In 32 (5 O) 2.64 -247 -339 -338 -358 0.88", "O 160 (In3Zn) 2.69 2.57 2.75 2.60 2.86 0.33", "Zn 70 (4 O) 2.75 21.0 19.8 20.1 20.3 0.49", "O 165 (InZn3) 2.77 2.19 2.28 2.18 2.39 0.43", "O 164 (In2Zn, was In2Zn2) 2.88 3.21 3.67 3.45 3.85 0.44", "Zn 66 (4 O) 2.89 22.9 28.8 29.3 29.2 0.59", "In 17 (5 O) 3.03 76 93 92 97 0.27", "O 92 (In4) 3.09 2.93 2.78 2.56 2.97 0.16", "Zn 65 (4 O) 3.17 10.4 8.0 8.3 8.1 0.83", "O 111 (In4) 3.46 3.60 3.45 3.14 3.71 0.49", "O 121 (In2Zn2) 3.53 -2.49 -2.58 -2.43 -2.70 0.84", "O 101 (In2Zn2) 3.62 1.94 2.19 2.01 2.34 0.33", "O 156 (In2Zn2) 3.78 2.74 2.96 2.70 3.13 0.65", "Zn 49 (5 O, was 4 O) 3.82 -23.2 -19.5 -19.8 -20.5 0.34", "In 47 (5 O) 3.90 129 166 164 174 0.92", "O 166 (InZn2) 3.97 5.31 5.10 4.71 5.36 0.32", "In 37 (5 O) 3.98 352 315 311 330 0.46"]}, "run_times": ["r²SCAN ground state, with core levels and field gradients, in VASP, 2 runs (168 to 169 atoms): 661 to 753 s each on 16 vCPUs (AMD EPYC, Intel Xeon).", "LAK ground state, with core levels and field gradients, in VASP (169 atoms): 920 s on 16 vCPUs (AMD EPYC).", "HSE06 ground state, with core levels and field gradients, in VASP (169 atoms): 2,483 s on 16 vCPUs (Intel Xeon)."]}